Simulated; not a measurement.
{"formula": "Bi4In2S9", "space_group": "P-3c1", "property": "point defect", "of": {"defect": "Pb on Bi's site", "site": ["Bi", "4d", "1/3", "2/3", 0.02]}, "method": {"name": "HSE06 supercell at one k-point, with the atoms held where r²SCAN+rVV10 left them after a search in PBEsol, and corrected for its size", "program": "VASP 6.6.1, with our DFT code for the band gap and the permittivities, and pydefect 0.10.1 for the correction"}, "notes": ["Charges from +1 to −1 were calculated, in a supercell of 90 atoms whose images lie 11.9 Å apart. There, at one mean-value k-point, away from Γ, VASP relaxed eleven defect structures with PBEsol, and then, with r²SCAN+rVV10, the best at each charge that the defect held. A relaxation stops, often at its first step in the second functional, once it is predicted to gain under 4 meV more in the first or 8 meV in the second, and that gain is counted. One that runs out of steps may have up to 50 meV left. The size correction (after Kumagai and Oba) uses a static permittivity of 36 to 42 by axis. Of two sites it is on the one that is lowest at a charge of −1, by 0.20 eV in PBEsol. Its other charges were started only there, and on another site its levels may differ.", "Spin–orbit coupling is left out, and could move a level in the 6p shell of Pb by half an eV or more, though hardly one in its 6s shell.", "Only the nearest neighbours are listed, so longer bonds may be left out.", "A shallow level's depth isn't the hybrid's own, since the model takes its mass and permittivity from the study in r²SCAN.", "The remaining notes are on the crystal's structure and ground state.", "The ground state's band edges weren't searched for again with spin–orbit coupling, so its gap with that may be too wide. The ground state's two gaps alone don't show whether spin–orbit coupling has inverted the bands.", "Without spin–orbit coupling, the gap in r²SCAN+rVV10 of a compound of Pb, Bi or Po can be far wider than the real one, as it is in PbTe and Bi₂Te₃.", "With spin–orbit coupling a gap in r²SCAN+rVV10 is usually too narrow, unless the bands are inverted, so it needn't be nearer the real one than the gap without."], "caution": "Some of these results are doubtful; see the notes after them.", "structure": {"cell": {"a": 6.896, "c": 18.559}, "sites": [["Bi", "4d", "1/3", "2/3", 0.02], ["Bi", "4d", "1/3", "2/3", 0.3137], ["In", "4c", 0, 0, 0.1509], ["S", "6f", 0.2833, 0, 0.25], ["S", "12g", 0.0316, 0.348, 0.9142]], "relaxed_in": "r²SCAN+rVV10", "starting_structure": "a calculated one from the Alexandria database"}, "values": {"host_band_gap_eV": 1.26, "stable_charges": [0, -1], "transition_levels": [{"charges": "0/-1", "above_valence_band_eV": 0.0, "below_conduction_band_eV": 1.26, "kind": "shallow acceptor"}]}, "ground_state": {"method": "r²SCAN+rVV10", "program": "our DFT code", "energy_above_hull_meV_per_atom": 69, "magnetic_order": "none"}, "notes_on_the_results": {"notes": ["VASP then ran HSE06 on two of the defect's structures and on the perfect cell, with the atoms held. Those are the states that were stable in r²SCAN or might become so, and the hybrid hasn't tested any other charge. The valence-band top is the perfect cell's highest level, moved by r²SCAN's step from its k-point to the true top, and the gap of 1.3 eV is HSE06's by our DFT code. These values leave out spin–orbit coupling, which narrows the ground state's gap by 0.34 eV.", "As the Fermi level rises through the gap, the defect's charge goes from 0 to −1. (0/−1) is shallow: no deeper state of its hole was found, and a hydrogen-like model with a calculated band mass of 0.68 free-electron masses binds it by under 0.01 eV. No positive state was found to be stable in the gap.", "Counting from the valence-band top, the study from r²SCAN+rVV10's energies, in the same gap, has (0/−1) shallow, under 0.01 eV from the valence-band top by a hydrogen-like model.", "At a charge of −1, it has 6 S at 2.82 to 3.02 Å, where Bi had 6 S at 2.75 to 2.90 Å.", "In HSE06 some of the charge is in a band at a charge of 0, so that state is left out.", "These further numbers aren't settled. A state at a charge of 0 isn't counted, since some of the charge is in a band. If it is counted, then by HSE06's own states, at 0 and −1, (0/−1) lies 0.08 eV inside the valence band. The energy of so spread a hole depends on the cell. At its one k-point, the perfect crystal's highest filled level lies 0.23 eV below the valence-band top, and the hole gains up to 0.06 eV by exchange with itself."], "on_the_method": {"known_error": "Only two deep acceptors' levels were checked, which were 0.06 and 0.13 eV deeper than measured."}}, "run_times": {"this_property": ["Our DFT code, r²SCAN single point (30 atoms, 36 k-points): 43 s on 4 vCPUs (Intel Xeon Platinum 8259CL).", "Our DFT code, r²SCAN single point (30 atoms, 72 k-points): 13 s on 16 vCPUs (AMD EPYC).", "Our DFT code, r²SCAN single point with band energies, 2 runs (30 atoms, 36 k-points): 11 s (bands at 4 k-points) and 26 s (bands at 48 k-points) on 16 vCPUs (AMD EPYC).", "Our DFT code, HSE06 single point (30 atoms, 36 k-points): 3.1 min on 32 vCPUs (AMD EPYC).", "Our DFT code, r²SCAN single point with band energies (30 atoms, 36 k-points, bands at 4 k-points): 18 s on 4 vCPUs (AMD EPYC 9R45).", "Our DFT code, r²SCAN DFPT Γ-point phonons, permittivity and Born charges with their ground state (30 atoms, 36 k-points, further k-points of its own for the field's response): 11 s on one H100 GPU.", "pydefect, finite-size charge corrections, 17 runs: 2 to 5 s each on 4 vCPUs, summing to 52 s.", "Its runs, timed or not, include those on the perfect crystal, and the semilocal search for the defect's structures."]}}